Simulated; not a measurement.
{"formula": "CuAuGa2O4", "space_group": "P-6m2", "property": "point defect", "of": {"defect": "Eu on Cu's site"}, "method": {"name": "r²SCAN supercell at one k-point, searched from several starting structures in PBEsol, corrected for its size, and set against HSE06's band edges", "program": "VASP 6.6.1, with our DFT code for the band edges and the permittivity, and pydefect 0.10.1 for the correction", "known_error": "Levels of a 4f shell weren't checked against measurement, but in r²SCAN Eu's lay 1.1 and 2.9 eV nearer the valence band, in two crystals, than an empirical model of spectra puts them; formation energies were 0.5 eV off for Schottky and Frenkel pairs, nearly all in halides, and a like calculation of neutral oxygen vacancies was 0.8 eV off."}, "notes": ["Charges from +2 to 0 were calculated, in a supercell of 96 atoms whose images lie 10.3 Å apart. There, at one mean-value k-point, away from Γ, VASP relaxed seven defect structures with PBEsol, and then, with r²SCAN, the best at each charge that the defect held. A relaxation stops, often at its first step in the second functional, once it is predicted to gain under 4 meV more in the first or 8 meV in the second, and that gain is counted. One that runs out of steps may have up to 50 meV left. The size correction (after Kumagai and Oba) uses a static permittivity of 8.1 to 12.3 by axis.", "The band edges are HSE06's, by our DFT code, 1.5 eV apart. Aligned by the mean electrostatic potential, HSE06's valence-band top lies 0.51 eV below r²SCAN's, and its conduction-band bottom 0.31 eV above r²SCAN's, whose gap is 0.67 eV with the supercell's settings. These values leave out spin–orbit coupling, which narrows the ground state's gap by 0.09 eV. Unless it is said below, a deep level stays put while those edges move, so its depth changes by that edge's shift.", "Each charge's spin was set by Hund's rule. Only the nearest neighbours are listed, so longer bonds may be left out.", "The remaining notes are on the crystal's structure and ground state.", "r²SCAN binds monovalent Cu in oxides too weakly against divalent Cu and the metal, by about 0.1 eV for each Cu atom in our test against measurement. So it makes Cu₂O unstable against CuO and Cu, though the real one is stable.", "r²SCAN puts Cu's and Ag's filled d levels too high, so such a compound's gap is typically 0.8 to 1.5 eV too narrow, and can close."], "caution": "Some of these results are doubtful; see the notes after them.", "values": {"stable_charges": null, "transition_levels": null, "formation_energy_with_fermi_level_at_valence_band_top_eV": null, "formation_energy_with_fermi_level_in_mid_gap_eV": null}, "structure": {"cell": {"a": 2.986, "c": 11.879}, "sites": [["Cu", "1a", 0, 0, 0], ["Au", "1d", "1/3", "2/3", 0.5], ["Ga", "2i", "2/3", "1/3", 0.2402], ["O", "2g", 0, 0, 0.1556], ["O", "2h", "1/3", "2/3", 0.3236]], "relaxed_in": "r²SCAN", "starting_structure": "a calculated one from the Open Quantum Materials Database"}, "ground_state": {"method": "r²SCAN", "program": "our DFT code", "energy_above_hull_meV_per_atom": 77, "magnetic_order": "none"}, "notes_on_the_results": {"notes": ["The defect's levels aren't settled, since at a charge of +2 a run didn't finish or didn't settle.", "The study goes on without counting those runs of the defect, so none of the numbers below is settled. That leaves no calculated state at a charge of +2, though one there may be stable. It may lie far lower, so any formation energy below may be far too high, and any charge beyond those that were calculated is a guess. As the Fermi level rises through the gap, the defect's charge goes from +1 to 0. (+1/0) isn't settled: at a charge of 0, a further electron may well be held like the one before it, but this method can't show by how much. It isn't known whether the defect can turn negative.", "At a charge of +1, with seven unpaired electrons and 97% of the atoms' spin on one Eu, it has 6 O at 2.26 to 2.70 Å and 2 Cu at 2.74 Å, where Cu had 2 O at 1.85 Å, and lies 1.2 Å off the site, and 2 Cu atoms have moved 0.7 Å away from the defect's site.", "Formation energy, not settled: 3.64 eV with the Fermi level in mid-gap (2.89 eV at the valence-band top and 4.33 eV or less at the conduction-band bottom), under the conditions of growth that favour the defect most, with chemical potentials, counted from the elements at 0 K, of −6.21 eV for Eu and −0.14 eV for Cu, in equilibrium with elemental Au, solid CuO from the Materials Project, solid Ga₂O₃ from the Materials Project, solid CuAu₂ from Alexandria and solid Eu₃Ga₅O₁₂ from Alexandria. These energies put the crystal 77 meV per atom above its competing phases of other formulas, so it is taken as level with them, which narrows the chemical potentials' range or fixes them.", "At a charge of +2 at least one starting structure didn't settle, or rearranged the whole cell, and is left out. Where Eu has a partly filled d or f shell, its levels are less sure, since r²SCAN misplaces such a shell. Spin–orbit coupling is left out, though it is strong in the f shell of Eu.", "These further numbers aren't settled. By r²SCAN's own states, at +2, +1 and 0, (+1/0) lies 0.04 eV inside the conduction band."]}, "run_times": {"this_property": ["Our DFT code, r²SCAN single point (8 atoms, 128 k-points): 10 s on 4 vCPUs (Intel Xeon).", "Our DFT code, HSE06 single point with band energies (8 atoms, 243 k-points, bands at 2 k-points): 48 s on 16 vCPUs (Intel Xeon).", "Our DFT code, r²SCAN single point with band energies (8 atoms, 300 k-points, bands at 4 k-points): 9 s on 4 vCPUs (Intel Xeon).", "Our DFT code, r²SCAN DFPT Γ-point phonons, permittivity and Born charges with their ground state (8 atoms, 243 k-points, further k-points of its own for the field's response): 52 s on 16 vCPUs (Intel Xeon).", "pydefect, finite-size charge corrections, 5 runs: 2 s each on 4 vCPUs, summing to 10 s.", "Its runs, timed or not, include those on the perfect crystal, and any on an element, but not those behind its hull of competing phases."]}}